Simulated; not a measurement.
{"what": "The passage of one Pb atom through monolayer GaS with no defect.", "series": ["Metals through monolayer GaS with no defect (the metal changes)", "Pb through openings in monolayer GaS (the opening changes)", "Pb through sheets with no defect (the sheet changes)"], "method": "Plane-wave PAW DFT in our DFT code, with a smooth cutoff about 360 eV, Gaussian smearing of 0.01 eV, a dipole correction and a search for lower electronic states at each minimum and top. Structures, and every value that names no other method, are from r²SCAN+rVV10 on Γ alone, at its own lattice constant. The values of HSE06+rVV10, rev-vdW-DF2, RPBE are single points at those structures, and not their own minima or saddles. HSE06's rVV10 has our DFT code's own fitted damping. RPBE has no dispersion. Each value under energies includes the change that r²SCAN+rVV10 gave on a Γ-centred 3×3 k-mesh. The periodic cell is neutral, with one guest, and the sheet free-standing, with no substrate, metal film or field. Energies are static, with no zero-point or thermal terms, and with collinear spin and no spin–orbit coupling.", "search": "The learned potential PET-MAD-S 1.6 proposed the structures: it dropped the atom on up to ten spots of each face (or of one, where they're alike) and put it at 16 random places in the sheet, all within 2.7 Å of the cell's middle, and relaxed 10 ways through, of which 3 had their minima relaxed in DFT. The minima and tops given here were then relaxed in r²SCAN+rVV10, with every atom free and the cell fixed, the tops by a climbing elastic band. The atom was also dropped on any of the usual sites that those lacked in r²SCAN+rVV10 itself. The path is the lowest over all those hops, which may be joined through copies by symmetry. Hops that looked far lower than the highest weren't climbed. No path was tried on which the atom stays behind in place of one of the sheet's, so a lower route may exist.", "lab_check": "The barriers are unchecked, as we found no measured one for a metal's passage through a known opening. Against related measurements, mostly on supported sheets or bulk crystals, r²SCAN+rVV10 missed two of our marks. Taking a top under the free atom's energy plus 0.3 eV as passable, it gave 4 of 5 reported outcomes (3 of them inferred with DFT's help), but not the only one that was blocked, Au at bilayer silica. For K on graphene it gave a binding 46% (0.46 eV) stronger, and a height just over 7% lower, than those on graphite, against marks of 25% and 7%. It met our marks on 6 bond lengths in graphene's holes (1.2% off on average; 4 are EXAFS fits of N-doped carbon powders) and on adatoms' sites and magnetism (5 of 6 right, but not Co's site).", "known_errors": "The search can miss a lower path or minimum. A second one, with other random starts and twice the effort, moved 5 of 58 random cases' barriers by over 0.1 eV: one down by 0.4 eV (53%), and four up by 8 to 14%. Another learned potential led DFT to a barrier over 0.1 eV lower in 2 of 27 (by 4 to 5%), and to such a deeper minimum in 1 of 28 (by 7% of its binding). Cells about twice as large moved 10 barriers by 0.05 eV on average (1.5% of their mean, but 45% of the smallest), and their binding energies by up to 7%, though the cases that depend most on the k-mesh weren't among them. In 4 cases VASP, on the same structures, differed by up to 0.02 eV in the barrier (at most 8%) and up to 0.13 eV in the binding energy (29% of that one).", "definitions": "A minimum counts if the guest has pulled none of the sheet's atoms from its place, or else only where no other was found. A landing is the lowest such one that an atom dropped from that side relaxed into, which can lie within the sheet, or at which the proposed paths stopped at over 2.8 Å from the middle on that side, if the way from there has the same top. A barrier is the path's top over that landing, so it leaves out the energy to get away again afterwards. The binding energy is the free atom's and the empty sheet's, less that of the deepest minimum that counts, which needn't lie on the path. A height is over the sheet's middle plane, as that lies about the atom. The solid metal is fcc Pb. An atom is out of its place if it has lost over half of its bonds or, except at a landing, if the guest has taken its site. Such exchanges weren't searched for, and can lie much deeper.", "empty_sheet": {"cell": "Ga32S32", "unstrained_lattice_constant_A": 3.577, "faces_are_alike": true, "widest_straight_channel_radius_to_the_nuclei_A": 2.06, "cell_moment_muB": {"r²SCAN+rVV10": 0.0, "HSE06+rVV10": 0.0, "rev-vdW-DF2": 0.0, "RPBE": 0.0}, "highest_filled_and_lowest_empty_level_from_the_upper_vacuum_eV": {"r²SCAN+rVV10": [-6.58, -3.68], "HSE06+rVV10": [-6.94, -3.62]}}, "free_atom_moment_muB": {"r²SCAN+rVV10": 2.0, "HSE06+rVV10": 2.0, "rev-vdW-DF2": 2.0, "RPBE": 2.0}, "outcome": "In r²SCAN+rVV10 the cell's moment is 2 μB at the upper landing and 0 at the top, so the barrier assumes that the spin changes freely on the way.", "energies": {"barrier_from_above_eV": {"r²SCAN+rVV10": 2.97, "HSE06+rVV10": 2.71, "rev-vdW-DF2": 2.72, "RPBE": 3.14}, "binding_energy_eV": {"r²SCAN+rVV10": 0.76, "HSE06+rVV10": 0.75, "rev-vdW-DF2": 0.81, "RPBE": 0.32}, "top_over_the_free_atom_eV": {"r²SCAN+rVV10": 2.21, "HSE06+rVV10": 1.95, "rev-vdW-DF2": 1.9, "RPBE": 2.82}, "deepest_minimum_over_the_solid_metal_eV": {"r²SCAN+rVV10": 2.34}, "top_over_the_solid_metal_eV": {"r²SCAN+rVV10": 5.32}}, "agreement": {"barrier_from_above": "The 4 functionals span 0.43 eV (14% of r²SCAN+rVV10's value), and agree on the sign.", "binding_energy": "The 4 functionals span 0.49 eV (64% of r²SCAN+rVV10's value), and agree on the sign.", "top_over_the_free_atom": "The 4 functionals span 0.92 eV (42% of r²SCAN+rVV10's value), and agree on the sign."}, "rates": {"about": "log₁₀ of the passages a second of an atom at the upper landing, by Arrhenius's law with an assumed, and not calculated, attempt frequency of 10¹³ per second. It leaves out getting away on the far side, and the atom's leaving by easier ways.", "at_100_C": {"r²SCAN+rVV10": -27.1, "HSE06+rVV10": -23.6, "rev-vdW-DF2": -23.7, "RPBE": -29.4, "spread_in_decades": 5.8}, "at_400_C": {"r²SCAN+rVV10": -9.2, "HSE06+rVV10": -7.3, "rev-vdW-DF2": -7.4, "RPBE": -10.5, "spread_in_decades": 3.2}}, "landing_from_above": {"height_A": 4.99, "nearest_neighbours_A": {"S": [2.75]}, "guest_hirshfeld_moment_muB": 1.57, "guest_bader_charge_e": 0.14, "largest_move_of_a_sheet_atom_A": 0.07, "cell_moment_muB": {"r²SCAN+rVV10": 2.0, "HSE06+rVV10": 2.0, "rev-vdW-DF2": 2.0, "RPBE": 2.0}, "highest_filled_and_lowest_empty_level_from_the_upper_vacuum_eV": {"r²SCAN+rVV10": [-4.21, -3.72], "HSE06+rVV10": [-4.34, -3.68]}}, "top_of_the_path": {"height_A": 0.28, "nearest_neighbours_A": {"S": [2.67], "Ga": [2.73, 2.77, 2.83]}, "guest_hirshfeld_moment_muB": 0.0, "guest_bader_charge_e": 0.43, "sheet_bonds_opened": ["Ga–S from 2.33 to 4.25 Å", "Ga–S from 2.33 to 3.50 Å"], "largest_move_of_a_sheet_atom_A": 1.52, "cell_moment_muB": {"r²SCAN+rVV10": 0.0, "HSE06+rVV10": 0.0, "rev-vdW-DF2": 0.0, "RPBE": 0.0}, "highest_filled_and_lowest_empty_level_from_the_upper_vacuum_eV": {"r²SCAN+rVV10": [-5.36, -4.33], "HSE06+rVV10": [-5.54, -4.26]}, "energy_of_bending_the_sheet_alone_eV": 4.49}, "path": {"about": "From above to below, in r²SCAN+rVV10, without the finer mesh. Energies count from the landing from above, and the images' include the smearing's entropy.", "steps": [{"minimum_eV": 0.0, "height_A": 4.99, "nearest_neighbours_A": {"S": [2.75]}}, {"hop": "a copy of another by symmetry", "top_eV": 2.32, "images_height_A": [4.99, 4.88, 4.8, 4.96, 4.48, 4.06, 3.78, 2.64, 1.71], "images_eV": [0.0, 0.04, 0.07, 0.0, 0.71, 0.93, 1.0, 2.32, 2.16], "images_cell_moment_muB": [2.0, 2.0, 2.0, 2.0, 2.0, 0.0, 0.0, 0.0, 0.0], "its_dips_relaxed": [{"minimum_eV": 0.0, "height_A": 4.98, "nearest_neighbours_A": {"S": [2.75]}}]}, {"minimum_eV": 2.16, "height_A": 1.71, "nearest_neighbours_A": {"S": [2.45], "Ga": [2.55, 2.55, 2.77]}}, {"hop": "climbed", "top_eV": 2.85, "images_height_A": [1.71, 0.93, 0.97, 2.17, 1.7, 0.66], "images_eV": [2.16, 2.85, 2.63, 2.71, 2.74, 2.49], "images_cell_moment_muB": [0, 0, 0, 0, 0, 0], "its_dips_relaxed": [{"minimum_eV": 2.49, "height_A": 0.65, "nearest_neighbours_A": {"S": [2.61, 2.71], "Ga": [2.74, 2.75, 2.82, 2.97]}}]}, {"minimum_eV": 2.49, "height_A": 0.66, "nearest_neighbours_A": {"S": [2.61, 2.71], "Ga": [2.74, 2.74, 2.82, 2.96]}}, {"hop": "climbed", "top_eV": 2.92, "images_height_A": [0.66, 1.36, 0.74, 0.28, -0.0], "images_eV": [2.49, 2.87, 2.51, 2.92, 2.85], "images_cell_moment_muB": [0, 0, 0, 0, 0], "its_dips_relaxed": [{"minimum_eV": 2.49, "height_A": 0.66, "nearest_neighbours_A": {"S": [2.61, 2.71], "Ga": [2.75, 2.75, 2.82, 2.96]}}]}, {"minimum_eV": 2.85, "height_A": -0.0, "nearest_neighbours_A": {"Ga": [2.67, 2.67, 2.86, 2.86]}}, {"hop": "climbed", "top_eV": 2.92, "images_height_A": [-0.0, -0.28, -1.17, -1.86, -1.49, -1.47], "images_eV": [2.85, 2.92, 2.8, 2.72, 1.95, 2.09], "images_cell_moment_muB": [0, 0, 0, 0, 0, 0], "its_dips_relaxed": [{"minimum_eV": 1.47, "height_A": -1.64, "nearest_neighbours_A": {"S": [2.67, 2.68, 2.75]}}]}, {"minimum_eV": 2.09, "height_A": -1.47, "nearest_neighbours_A": {"S": [2.69, 2.69, 2.73]}}, {"hop": "climbed", "top_eV": 2.85, "images_height_A": [-1.47, -1.49, -1.77, -1.41, -0.93, -1.71], "images_eV": [2.09, 1.93, 2.8, 2.75, 2.85, 2.16], "images_cell_moment_muB": [0, 0, 0, 0, 0, 0], "its_dips_relaxed": [{"minimum_eV": 1.47, "height_A": -1.64, "nearest_neighbours_A": {"S": [2.68, 2.68, 2.75]}}]}, {"minimum_eV": 2.16, "height_A": -1.71, "nearest_neighbours_A": {"S": [2.45], "Ga": [2.55, 2.55, 2.77]}}, {"hop": "climbed", "top_eV": 2.32, "images_height_A": [-1.71, -2.64, -3.78, -4.06, -4.48, -4.96, -4.8, -4.88, -4.99], "images_eV": [2.16, 2.32, 1.0, 0.93, 0.71, 0.0, 0.07, 0.04, 0.0], "images_cell_moment_muB": [0.0, 0.0, 0.0, 0.0, 2.0, 2.0, 2.0, 2.0, 2.0], "its_dips_relaxed": [{"minimum_eV": 0.0, "height_A": -4.98, "nearest_neighbours_A": {"S": [2.75]}}]}, {"minimum_eV": 0.0, "height_A": -4.99, "nearest_neighbours_A": {"S": [2.75]}}], "higher_paths_tops_eV": [3.19, 3.44]}, "structures": {"about": "Cartesian positions in Å, from r²SCAN+rVV10, of the guest and of 24 of the sheet's atoms about its way.", "cell": [[14.308, 0.0, 0.0], [-7.154, 12.391, 0.0], [0.0, 0.0, 19.0]], "empty": ["Ga 0.00 2.07 1.22", "Ga 0.00 2.07 -1.22", "S 1.79 1.03 2.29", "S 1.79 1.03 -2.29", "S 0.00 4.13 2.29", "S 0.00 4.13 -2.29", "Ga 1.79 -1.03 1.22", "Ga 1.79 -1.03 -1.22", "S 3.58 -2.07 2.29", "S 3.58 -2.07 -2.29", "Ga 3.58 2.07 1.22", "Ga 3.58 2.07 -1.22", "S -3.58 -2.07 2.29", "S -3.58 -2.07 -2.29", "Ga -3.58 2.07 1.22", "Ga -3.58 2.07 -1.22", "S -1.79 1.03 2.29", "S -1.79 1.03 -2.29", "Ga 0.00 -4.13 1.22", "Ga 0.00 -4.13 -1.22", "Ga -1.79 -1.03 1.22", "Ga -1.79 -1.03 -1.22", "S 0.00 -2.07 2.29", "S 0.00 -2.06 -2.29"], "landing_from_above": ["Pb 0.06 -2.03 4.97", "Ga 0.00 2.06 1.23", "Ga 0.00 2.06 -1.22", "S 1.79 1.03 2.31", "S 1.79 1.04 -2.30", "S 0.00 4.13 2.29", "S 0.00 4.13 -2.28", "Ga 1.84 -1.01 1.20", "Ga 1.80 -1.02 -1.23", "S 3.58 -2.06 2.31", "S 3.58 -2.07 -2.30", "Ga 3.57 2.06 1.22", "Ga 3.58 2.07 -1.22", "S -3.58 -2.06 2.31", "S -3.58 -2.07 -2.30", "Ga -3.57 2.06 1.22", "Ga -3.58 2.07 -1.22", "S -1.79 1.03 2.31", "S -1.79 1.04 -2.30", "Ga 0.00 -4.18 1.20", "Ga 0.00 -4.15 -1.23", "Ga -1.84 -1.01 1.20", "Ga -1.80 -1.02 -1.23", "S 0.00 -2.06 2.22", "S 0.00 -2.06 -2.27"], "top_of_the_path": ["Pb 0.29 -1.10 0.15", "Ga -0.02 2.03 1.21", "Ga -0.05 2.04 -1.24", "S 1.82 0.90 2.04", "S 1.78 1.14 -2.49", "S -0.02 4.08 2.29", "S 0.00 4.10 -2.29", "Ga 2.96 -0.56 0.37", "Ga 2.09 -1.10 -2.03", "S 3.56 -2.03 2.12", "S 3.94 -2.21 -2.63", "Ga 3.59 2.10 1.14", "Ga 3.60 2.06 -1.29", "S -3.94 -2.21 2.70", "S -3.52 -2.05 -2.15", "Ga -3.62 2.11 1.33", "Ga -3.63 2.13 -1.11", "S -1.83 1.16 2.47", "S -1.90 0.98 -2.15", "Ga -0.11 -4.06 1.23", "Ga 0.07 -4.02 -1.31", "Ga -2.25 -1.02 1.76", "Ga -2.33 -0.76 -0.68", "S -0.36 -2.13 2.51", "S 0.20 -2.15 -2.67"]}, "run_times": ["relaxation with r²SCAN+rVV10 in our DFT code (4 atoms): 8 s on 8 vCPUs (AMD EPYC).", "starting structures, relaxed by the learned potential PET-MAD-S 1.6 (64 atoms): 28 s on 4 vCPUs (AMD EPYC).", "r²SCAN+rVV10 relaxations in our DFT code, with searches for lower electronic states, 34 runs (64 to 65 atoms): 24 to 625 s each on 16 vCPUs (AMD EPYC, AMD EPYC 9755, Intel Xeon).", "a search for resting places and paths, by the learned potential PET-MAD-S 1.6 (65 atoms): 2,080 s on 8 vCPUs (AMD EPYC).", "r²SCAN+rVV10 climbing elastic band in our DFT code, with a search for lower electronic states at its top, 17 runs (65 atoms): 164 to 3,507 s each on 16 vCPUs (AMD EPYC, Intel Xeon).", "single points in our DFT code, with searches for lower electronic states, by r²SCAN+rVV10, rev-vdW-DF2, RPBE, 4 runs (1 to 65 atoms): 155 to 432 s each on 16 vCPUs (AMD EPYC, AMD EPYC 9755).", "HSE06+rVV10 single point in our DFT code, started from r²SCAN+rVV10's, with searches for lower electronic states, 3 runs (1 to 65 atoms): 19 to 32 s each on one H100.", "single points in our DFT code, with searches for lower electronic states, by r²SCAN+rVV10 (64 atoms): 30 s on 16 vCPUs (AMD EPYC 9755).", "HSE06+rVV10 single point in our DFT code, started from r²SCAN+rVV10's, with searches for lower electronic states (64 atoms): 24 s on one H200.", "r²SCAN+rVV10 relaxation of the solid metal in our DFT code (1 atoms): 24 s on 8 vCPUs (Intel Xeon)."]}